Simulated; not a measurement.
{"formula": "Hf5Ru6Sn", "space_group": "Immm", "property": "Mössbauer parameters", "of": {"nucleus": "119Sn"}, "method": {"name": "r²SCAN", "program": "dft", "known_error": "In our tests its isomer shifts missed 27 measured ones by 0.12 mm/s on average, and its splittings were typically a quarter off, and too large for tin(II)."}, "notes": ["The parameters are for atoms at rest. Velocities are for the γ ray of 23.87 keV. The splitting has the sign of eQVzz, for the excited level's tabulated quadrupole moment Q of −132 mb (Stone, IAEA, INDC(NDS)-0833, 2021).", "The isomer shift is against CaSnO₃ or SnO₂, from the density at the nucleus by a straight line that is fitted to the measured shifts of 27 sites. How well it ranks similar crystals hasn't been tested.", "Spin–orbit coupling is left out, which can move the gradients at and beside Hf and Sn. In our tests it moved some heavy elements' by next to nothing, and Bi's in Bi₂Se₃ by over half."], "structure": {"cell": {"a": 4.555, "b": 6.453, "c": 13.689}, "sites": [["Hf", "2a", 0, 0, 0], ["Hf", "4i", 0, 0, 0.3371], ["Hf", "4j", 0.5, 0, 0.168], ["Ru", "4h", 0, 0.2555, 0.5], ["Ru", "8l", 0, 0.2476, 0.1682], ["Sn", "2d", 0.5, 0, 0.5]], "relaxed_in": "r²SCAN", "starting_structure": "a guess, made by putting other elements into another crystal's structure, and relaxing or resizing it with learned potentials"}, "values": {"sites": {"Sn": {"isomer_shift_mm_per_s": 1.24, "quadrupole_splitting_mm_per_s": -0.17, "Vzz_1e21_V_per_m2": 1.96, "asymmetry": 0.62, "Vzz_axis": "along b"}}}, "ground_state": {"method": "r²SCAN", "program": "dft", "energy_above_hull_meV_per_atom": 4, "magnetic_order": "none"}, "notes_on_the_results": {"notes": ["By Löwdin's projections, Sn's valence shell holds 1.23 s and 2.89 p electrons, of which the p orbital along the axis of Vzz holds 0.94 electrons, and the two across it 0.98 each on average. These counts move charge from anions to cations, so they compare only between sites with like neighbours, and to about 0.03 electron. In our tests an imbalance of under 0.2 electron followed the gradient poorly. In a few test crystals an s electron was worth about +3.6 mm/s of shift, and a p electron −0.4."]}, "run_times": {"this_property": ["r²SCAN single point with electric field gradients, 2 runs (12 atoms): 23 s (480 k-points) and 33 s (960 k-points) on 16 vCPUs (Intel Xeon).", "r²SCAN single point (12 atoms, 480 k-points): 19 s on 16 vCPUs (Intel Xeon).", "Together these used 20 vCPU-minutes."]}}